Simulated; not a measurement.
{"formula": "SmPdIn", "space_group": "P-62m", "property": "Bader charges", "method": {"name": "r²SCAN, with Bader's analysis of the density", "program": "our DFT code", "known_error": "In our tests on ten compounds of lanthanides with 4f in the core, our DFT code's charge on the lanthanide was 0.03 to 0.08 e higher than VASP's, and no other element's differed by more."}, "notes": ["Sites are numbered by element in the order of the structure's list, and are given only where an element's atoms differ by 0.05 e or more.", "A Bader charge is not an oxidation state: in a salt it's usually smaller, and in an alloy it also counts how the atoms share the space.", "Our own script averages the atoms' charges, and gives any maximum of the density on a bond between two like atoms of a non-metal or metalloid to those atoms.", "Electrons between the atoms, as in an electride, count as an atom's unless the density has a maximum there.", "The remaining notes are on the crystal's structure and ground state.", "Sm is calculated as trivalent, with its 4f electrons held in the core, so their moment and levels are left out. Its PAW file is pslibrary's, regenerated with an added f projector that was set by agreement with VASP."], "caution": "The crystal's structure or ground state is in some doubt; see the notes after the results.", "values": {"mean_charges_e": {"Sm": 1.5, "Pd": -1.29, "In": -0.21}, "charges_of_unlike_sites_e": {"Pd1": -1.1, "Pd2": -1.39}, "mean_basin_volumes_Å3": {"Sm": 19.3, "Pd": 24.5, "In": 23.7}}, "structure": {"cell": {"a": 7.754, "c": 3.892}, "sites": [["Sm", "3f", 0.4101, 0, 0], ["Pd", "1a", 0, 0, 0], ["Pd", "2d", "1/3", "2/3", 0.5], ["In", "3g", 0.7443, 0, 0.5]], "relaxed_in": "r²SCAN", "starting_structure": "a calculated one from the Materials Project"}, "ground_state": {"method": "r²SCAN", "program": "our DFT code", "energy_above_hull_meV_per_atom": 0, "magnetic_order_without_4f_moments": "none"}, "notes_on_the_results": {"notes": ["The remaining notes are on the crystal's structure and ground state.", "Learned potentials relaxed some other structures of this formula and put them higher, and DFT didn't calculate them, so one may still be lower."]}, "run_times": {"this_property": ["Our DFT code, r²SCAN single point with Bader charges (9 atoms, 637 k-points): 48 s on 4 vCPUs (AMD EPYC)."]}}